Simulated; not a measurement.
{"formula": "Na3BiCl6", "space_group": "C2", "property": "effective masses", "method": {"name": "r²SCAN+rVV10 without spin–orbit coupling or phonons, as the bare bands' conductivity masses, averaged over each edge's carriers at 300 K", "program": "The DFT code and BoltzTraP2 26.3.1"}, "notes": ["A carrier's mass is the harmonic mean over directions.", "The distance to the next band is the least at one k-point, among the states within 0.1 eV of the edge.", "Spin–orbit coupling on its heavy atoms can change the masses markedly.", "Coordinates of k are in the reciprocal axes of the conventional cell.", "The remaining notes are on the crystal's structure and ground state.", "Without spin–orbit coupling, the gap in r²SCAN+rVV10 of a compound of Pb, Bi or Po can be far wider than the real one, as it is in PbTe and Bi₂Te₃.", "With spin–orbit coupling a gap in r²SCAN+rVV10 is usually too narrow, so it needn't be nearer the real one than the gap without."], "caution": "Some of these results are doubtful; see the notes after them.", "values": {"electron_mass_mₑ": 1.8, "electron_masses_by_direction_mₑ": {"along b": 1.2, "at 10° from a": 1.4, "at 10° from the normal to the ab plane": 8.5}, "electron_density_of_states_mass_mₑ": 2.2, "effective_density_of_conduction_states_at_300_K_per_cm3": 8.1e+19, "conduction_bottom_at": "zone-boundary point k = (0, 0, 0.5)", "distance_to_the_next_conduction_band_eV": 0.34, "hole_mass_mₑ": 4.7, "hole_masses_by_direction_mₑ": {"at 4° from [101]": 2.5, "along b": 6.9, "at 6° from [10−1]": 10}, "hole_density_of_states_mass_mₑ": 7.4, "effective_density_of_valence_states_at_300_K_per_cm3": 5.1e+20, "valence_top_at": "near k = (0.22, 0.07, 0.28)", "distance_to_the_next_valence_band_eV": 0.57}, "structure": {"cell": {"a": 6.966, "b": 11.982, "c": 6.775, "beta": 110.5}, "sites": [["Na", "2a", 0, 0, 0], ["Na", "2a", 0, 0.3293, 0], ["Na", "2b", 0, 0.8342, 0.5], ["Bi", "2a", 0, 0.6597, 0], ["Cl", "4c", 0.2336, 0.823, 0.2398], ["Cl", "4c", 0.2418, 0.6675, 0.7604], ["Cl", "4c", 0.2502, 0.4942, 0.2363]], "relaxed_in": "r²SCAN+rVV10", "starting_structure": "a guess, made by putting other elements into another crystal's structure, and relaxing or resizing it with learned potentials"}, "ground_state": {"method": "r²SCAN+rVV10", "program": "dft", "energy_above_hull_meV_per_atom": 8, "magnetic_order": "none"}, "notes_on_the_results": {"on_the_method": {"known_error": "We have no test on bands as narrow as its holes', whose masses depend strongly on the functional, and whose real carriers often hop as small polarons."}}, "run_times": {"this_property": ["r²SCAN+rVV10 single point with band energies, 5 runs (10 atoms, 36 k-points): from 5 s (bands at 68 k-points) to 22 s (bands at 320 k-points) on 16 vCPUs, summing to 66 s.", "r²SCAN+rVV10 single point with band energies (10 atoms, 36 k-points, bands at 1 k-point): 12 s on 4 vCPUs (Intel Xeon).", "BoltzTraP2, band interpolation and Boltzmann transport (10 atoms, 4 bands, 442 irreducible k-points): 6 s on 4 vCPUs (AMD EPYC).", "Together these used 19 vCPU-minutes."]}}